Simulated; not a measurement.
{"formula": "Mg2AsN3", "space_group": "Cmc2_1", "property": "point defect", "of": {"defect": "N vacancy", "site": ["N", "8b", 0.1494, 0.1884, 0.4138]}, "method": {"name": "DD-RSH-CAM supercell at one k-point, with the atoms held where r²SCAN left them after a search in PBEsol, and corrected for its size", "program": "VASP 6.6.1, with our DFT code for the band gap and the permittivities, and pydefect 0.10.1 for the correction", "known_error": "Seven anion vacancies' levels were 0.2 eV from measured ones on average."}, "notes": ["Charges from +3 to −1 were calculated, in a supercell of 72 atoms whose images lie 9.9 Å apart. There, at one mean-value k-point, away from Γ, VASP relaxed twelve defect structures with PBEsol, and then, with r²SCAN, the best at each charge that the defect held. A relaxation stops, often at its first step in the second functional, once it is predicted to gain under 4 meV more in the first or 8 meV in the second, and that gain is counted. One that runs out of steps may have up to 50 meV left. The size correction (after Kumagai and Oba) uses a static permittivity of 7.6 to 10.5 by axis. Of two sites it is on the one that is lowest at a charge of +3, by 0.61 eV in PBEsol. Its other charges were started only there, and on another site its levels may differ.", "The remaining notes are on the crystal's structure and ground state.", "The gap in r²SCAN is typically 20 to 30% too narrow, by our tests."], "caution": "Some of these results are doubtful; see the notes after them.", "structure": {"cell": {"a": 9.93, "b": 5.745, "c": 5.036}, "sites": [["Mg", "8b", 0.1661, 0.163, 0], ["As", "4a", 0, 0.3334, 0.5005], ["N", "4a", 0, 0.3675, 0.8674], ["N", "8b", 0.1494, 0.1884, 0.4138]], "relaxed_in": "r²SCAN", "starting_structure": "a calculated one, made by putting other elements into a structure from the Materials Project or the Crystallography Open Database and relaxing it with the learned potential PET-OMat"}, "values": {"host_band_gap_eV": 4.95, "stable_charges": [3, 2, 1, 0, -1], "further_charges_may_be_stable": true, "transition_levels": [{"charges": "+3/+2", "above_valence_band_eV": 0.3, "below_conduction_band_eV": 4.65}, {"charges": "+2/+1", "above_valence_band_eV": 0.6, "below_conduction_band_eV": 4.35}, {"charges": "+1/0", "above_valence_band_eV": 4.11, "below_conduction_band_eV": 0.85}, {"charges": "0/-1", "above_valence_band_eV": 4.85, "below_conduction_band_eV": 0.1}]}, "ground_state": {"method": "r²SCAN", "program": "our DFT code", "energy_above_hull_meV_per_atom": 0, "magnetic_order": "none"}, "notes_on_the_results": {"notes": ["VASP then ran DD-RSH-CAM on six of the defect's structures and on the perfect cell, with the atoms held. Those are the states that were stable in r²SCAN or might become so, and the hybrid hasn't tested any other charge. The valence-band top is the perfect cell's highest level, moved by r²SCAN's step from its k-point to the true top, and the gap of 5.0 eV is DD-RSH-CAM's by our DFT code. DD-RSH-CAM's share of exact exchange falls from 100% at short range to 23% at long range, which is the inverse of the crystal's electronic permittivity, and is half way between at 0.4 Å.", "As the Fermi level rises through the gap, the defect's charge seems to go from +3 to +2, then +1, then 0, then −1. (+3/+2) lies 0.30 eV above the valence-band top and 4.65 eV below the conduction-band bottom. (+2/+1) lies 0.60 eV above the valence-band top and 4.35 eV below the conduction-band bottom. (+1/0) lies 4.11 eV above the valence-band top and 0.85 eV below the conduction-band bottom. (0/−1) lies 4.85 eV above the valence-band top and 0.10 eV below the conduction-band bottom.", "Counting from the valence-band top, the study from r²SCAN's energies, in HSE06's gap of 4.1 eV, has (+2/+1) at 0.12 eV; (+1/0) at 3.29 eV. That puts (+2/+1) 3.98 eV and (+1/0) 0.81 eV below HSE06's conduction-band bottom. That study's energy at a charge of 0 isn't plain r²SCAN's, whose self-interaction tends to spread a carrier. The trapped electron's energy is taken from its orbital, as calculated in the same structure without that carrier. Not all of that study's levels are settled.", "At a charge of +3, its nearest As (at first 1.76 Å away) moves about 0.35 Å outwards, and its 3 nearest Mg (at first 2.07 to 2.10 Å away) move by 0.3 to 0.5 Å outwards. At a charge of +2, with one unpaired electron and 67% of the atoms' spin on two N and one As, its nearest As (at first 1.76 Å away) moves by under 0.05 Å on average, and its 3 nearest Mg (at first 2.07 to 2.10 Å away) move by 0.2 to 0.5 Å outwards. At a charge of +1, its nearest As (at first 1.76 Å away) moves about 0.15 Å inwards, and its 3 nearest Mg (at first 2.07 to 2.10 Å away) move by 0.1 to 0.4 Å outwards. At a charge of 0, with one unpaired electron and 50% of the atoms' spin on one As, two Mg and one N, its nearest As (at first 1.76 Å away) moves about 0.05 Å inwards, and its 3 nearest Mg (at first 2.07 to 2.10 Å away) move about 0.05 Å outwards. At a charge of −1, its nearest As (at first 1.76 Å away) moves by under 0.05 Å on average, and its 3 nearest Mg (at first 2.07 to 2.10 Å away) move about 0.05 Å inwards.", "At a charge of +2, DD-RSH-CAM leaves a force of 1.5 eV/Å, net of any in the perfect cell, on an atom, so that state might gain up to some tenths of an eV by relaxing. With self-interaction taken out, the study in r²SCAN traps an electron 0.81 eV from the conduction-band bottom, at a charge of 0. Methods can differ by half an eV or more on such a carrier, even on one structure.", "No starting structure put a second electron into the first one's distortion, so a state with two may lie lower than any here, which would deepen its level or add one.", "The study in r²SCAN has these doubts, which the hybrid hasn't tested. A separate search, for the crystal's doping limits, found this defect lower, with a formation energy at the valence-band top of 4.47 eV at a charge of −1, 9.17 eV at −2 and 14.05 eV at −3, though perhaps on another site. So a stable charge or a level may be missing or wrong here.", "The level (0/−1) lies so near the conduction-band bottom that the charge −1 may not be stable."]}, "run_times": {"this_property": ["Our DFT code, r²SCAN DFPT permittivity and Born charges with their ground state (12 atoms, 72 k-points, further k-points of its own for the field's response): 10 s on 16 vCPUs (AMD EPYC).", "Our DFT code, RPA@r²SCAN dielectric matrix at one q-point with its ground state (12 atoms, 4 k-points, 1,289 empty bands, 150 eV screening cutoff): 35 s on 16 vCPUs (Intel Xeon).", "Our DFT code, DD-RSH-CAM single point (12 atoms, 36 k-points): 19 s on 16 vCPUs (AMD EPYC).", "Our DFT code, DD-RSH-CAM's screened stand-in single point with band energies (12 atoms, 36 k-points, bands at 3 k-points): 42 s on 16 vCPUs (Intel Xeon).", "Our DFT code, r²SCAN single point (12 atoms, 72 k-points): 6 s on 4 vCPUs (Intel Xeon 6975P-C).", "Our DFT code, HSE06 single point with band energies (12 atoms, 36 k-points, bands at 3 k-points): 38 s on 16 vCPUs (Intel Xeon).", "Our DFT code, r²SCAN single point with band energies (12 atoms, 126 k-points, bands at 4 k-points): 8 s on 4 vCPUs (AMD EPYC 9R14).", "Our DFT code, r²SCAN DFPT Γ-point phonons, permittivity and Born charges with their ground state (12 atoms, 72 k-points, further k-points of its own for the field's response): 28 s on 16 vCPUs (AMD EPYC).", "pydefect, finite-size charge corrections, 20 runs: 2 to 3 s each on 4 vCPUs, summing to 45 s.", "Its runs, timed or not, include those on the perfect crystal, and the semilocal search for the defect's structures."]}}